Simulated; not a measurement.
{"formula": "Mg2PdZn", "space_group": "Cmcm", "property": "electric field gradients and quadrupole couplings", "method": {"name": "r²SCAN", "program": "our DFT code", "known_error": "In our tests on 74 crystals, 83 quadrupole couplings of various elements lay typically 10% from the measured ones, and within 25% four times in five, though small ones can be far off."}, "notes": ["The gradients are for atoms at rest. Vzz is the tensor's principal value of largest size. A coupling is the size of eQVzz/h, for the isotope's tabulated quadrupole moment Q (Stone, IAEA, INDC(NDS)-0833, 2021).", "The gradient at Pd is what is left of large parts that cancel. In our repeats of gradients over 0.3 × 10²¹ V/m² that passed our other checks, our DFT code's and VASP's sizes differed by over a quarter at 3 of 36 sites of Pd and 12 of 55 of Pt."], "caution": "Some of these results are doubtful; see the notes after them.", "structure": {"cell": {"a": 8.066, "b": 6.798, "c": 4.97}, "sites": [["Mg", "8g", 0.1848, 0.3469, 0.25], ["Pd", "4c", 0, 0.6708, 0.25], ["Zn", "4a", 0, 0, 0]], "relaxed_in": "r²SCAN", "starting_structure": "a guess, made by putting other elements into another crystal's structure, and relaxing or resizing it with learned potentials"}, "values": {"sites": {"Mg": {"Vzz_1e21_V_per_m2": -1.24, "asymmetry": 0.98, "isotope": "25Mg", "quadrupole_coupling_size_MHz": 5.96, "highest_NQR_line_MHz": 1.58}, "Pd": {"Vzz_1e21_V_per_m2": 3.38, "asymmetry": 0.64, "isotope": "105Pd", "quadrupole_coupling_size_MHz": 54.0, "highest_NQR_line_MHz": 15.2}, "Zn": {"Vzz_1e21_V_per_m2": -8.1, "asymmetry": 0.64, "Vzz_axis": "at 48° to its shortest bond (to Zn)", "isotope": "67Zn", "quadrupole_coupling_size_MHz": 23.9, "highest_NQR_line_MHz": 6.71}}}, "ground_state": {"method": "r²SCAN", "program": "our DFT code", "energy_above_hull_meV_per_atom": 0, "magnetic_order": "none"}, "notes_on_the_results": {"notes": ["At Mg and Pd, a coarser mesh of k-points may change the gradient by up to a quarter, or by 0.04 × 10²¹ V/m² where it is small.", "Where the asymmetry is near 1, Vzz's sign and axis say little.", "The remaining notes are on the crystal's structure and ground state.", "Learned potentials relaxed some other structures of this formula and put them higher, and DFT didn't calculate them, so one may still be lower."]}, "run_times": {"this_property": ["Our DFT code, r²SCAN single point with electric field gradients, 2 runs (8 atoms): 15 s (1,408 k-points) and 24 s (2,880 k-points) on 16 vCPUs (AMD EPYC)."]}}